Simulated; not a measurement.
{"property": "core-level binding energies and their shifts (XPS)", "molecule": "C4F8", "molecule_name": "octafluorocyclobutane", "structure_from": "One conformer of a single free molecule, which r²SCAN+rVV10 in our DFT code relaxed from the learned potential OrbMol's. Some such vapours are largely dimers, and some of these compounds may never have been made.", "series": ["Core levels of the fluorocarbons, as free molecules, changing the carbon frame"], "definition": "A binding energy is the energy that takes one electron out of that atom's core shell, with the other electrons relaxed and the nuclei held, as in the main line of an X-ray photoelectron spectrum (XPS). It counts from the vacuum level. A shift is this line less the other, so that a positive one is a higher binding energy. Its initial-state part is the change in the depth of the shell's Kohn–Sham level without a hole, and its final-state part is the rest, which is negative where the hole is better screened. Satellites, multiplets and vibrations are left out.", "method": "Plane-wave PAW DFT in VASP 6.6.1, in r²SCAN, HSE06, RPBE and PBEsol, all on that one structure, with a cutoff of 450 eV, real-space projectors, Gaussian smearing of 0.05 eV and a cube 15 Å wide, with the Coulomb kernel cut off. The PAW files are F and C. Each energy is the difference of two self-consistent total energies, with and without the hole (ΔSCF). The hole is spherical and has no spin, and the rest of the core is frozen. The runs have no spin. The electron leaves the molecule. With a hole the bands' fillings are held, with few or no empty bands, so VASP's warnings of too few bands and of their order are expected. The energy is minimised until a step gains under 3 meV, or for at most 40 steps (twice, if those still gain over 30), in PBEsol from the ground state's orbitals, and then in each other functional from the last one's. That aims at the state which grows out of the ground state, though where the hole pulls an empty level down, electrons can drift into it. Charges are Bader's, from critic2, and count the hole's own. They're only a rough guide to a shift, since a hole makes its atom's basin swell, and the border between two atoms of one element moves easily.", "scale": "The calculation gives only differences, so each functional is made to match one measured line of each element, which no shift depends on: F 1s at 694.31 eV in HF gas (as given by Beach, 1985); C 1s at 290.84 eV in CH4 gas (as given by Wang and Chong, 2025).", "known_errors": "Our lab check was on free molecules. r²SCAN missed 90 measured shifts between two gases or two atoms of one by 0.14 eV on average, or 7% of their mean size (HSE06 by 0.16 eV, RPBE by 0.21 eV and PBEsol by 0.17 eV), and by 0.8 at most, and had the right sign in 86 of the 86 of 0.2 eV or more. That met our own marks. On the molecules by which we chose the PAW files, r²SCAN's shifts differed on average from those of all-electron PySCF, whose whole core relaxes, by 0.03 eV for F (3%; 8 molecules; 0.01 eV in the final-state part alone) and 0.05 eV for C (1%; 10 molecules; 0.03 eV in the final-state part alone). A line also depends on its structure: bonds 0.02 Å shorter moved one molecule's Hf 4f by 0.22 eV.", "second_code": "PySCF repeated the shifts on the same structures, also with a spherical hole that has no spin, but always in the line's own shell, and with the whole core relaxed. Its r²SCAN has all electrons, scalar relativity (X2C), and Dyall's triple-zeta basis, with its core functions on the hole's atom. That missed 84 of our check's measured shifts by 0.14 eV on average, or 7%, where VASP's r²SCAN missed them by 0.13.", "lines": [{"line": "F 1s", "atom": "F1", "which_is": "F bonded to C", "atoms_like_it_with_itself": 8, "bond_lengths_ang": {"C": [1.34]}, "binding_energy_eV": {"r²SCAN": 694.72, "HSE06": 694.76, "RPBE": 694.49, "PBEsol": 694.68}, "shifts": [{"from": "free HF's F bonded to H", "eV": {"r²SCAN": 0.41, "HSE06": 0.45, "RPBE": 0.18, "PBEsol": 0.38}, "initial-state_part_in_r²SCAN_eV": 2.0, "final-state_part_in_r²SCAN_eV": -1.59}], "that_shift_in_PySCF": {"eV": {"r²SCAN": 0.4}}, "in_r²SCAN": {"bader_charge_without_and_with_the_hole_e": [-0.65, 0.08]}}, {"line": "C 1s", "atom": "C2", "which_is": "C bonded to 2 F and 2 C", "atoms_like_it_with_itself": 4, "bond_lengths_ang": {"F": [1.33, 1.34], "C": [1.57, 1.57]}, "binding_energy_eV": {"HSE06": 297.34, "RPBE": 296.74, "PBEsol": 296.98}, "shifts": [{"from": "free CH4's C bonded to 4 H", "eV": {"HSE06": 6.5, "RPBE": 5.9, "PBEsol": 6.14}, "initial-state_part_in_r²SCAN_eV": 6.83, "final-state_part_in_r²SCAN_eV": -0.57}], "that_shift_in_PySCF": {"eV": {"r²SCAN": 6.11}}, "in_r²SCAN": {"bader_charge_without_and_with_the_hole_e": [1.3, 0.41]}}], "agreement_of_the_functionals": {"shifts_whose_sign_they_agree_on": 2, "shifts_whose_sign_they_disagree_on": 0, "their_mean_span": "0.44 eV, or 13% of the shifts' mean size"}, "structure": {"about": "In Å. The atoms with lines are numbered.", "atoms": ["F1 0.00 0.00 0.00", "C2 -0.77 0.07 -1.09", "F -3.76 1.46 -1.42", "C -2.67 1.13 -0.72", "F -2.79 1.56 0.54", "C -1.29 1.53 -1.35", "F -1.40 1.79 -2.66", "F -0.63 2.50 -0.74", "F -0.18 -0.54 -2.12", "C -2.25 -0.38 -0.79", "F -2.80 -1.01 -1.84", "F -2.43 -1.09 0.32"]}, "run_times": ["a molecule's ground state and core hole in PySCF, in r²SCAN, 2 runs (12 atoms): 109 to 143 s each on 16 vCPUs (AMD EPYC, Intel Xeon)."]}